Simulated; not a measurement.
{"formula": "Ba2Au3In", "space_group": "Fmmm", "property": "plasma frequency and Fermi velocity", "method": {"name": "r²SCAN", "program": "The DFT code and BoltzTraP2 26.3.1", "known_error": "In our tests on 28 metals, its plasma frequencies missed the measured ones by 13% in the median and were mostly too high, most of all in the magnets Fe and FeSn, at 1.7 and 2.6 times the measured."}, "notes": ["BoltzTraP2 interpolated the bands from 1815 irreducible k-points. The sums over the Fermi surface are at 300 K, without spin–orbit coupling. The plasma frequency is Drude's, unscreened. All electrons are taken to have one mean free path λ, which isn't calculated. Correlations that make electrons heavier are left out."], "structure": {"cell": {"a": 8.797, "b": 9.794, "c": 16.621}, "sites": [["Ba", "8f", 0.25, 0.25, 0.25], ["Ba", "8g", 0.2397, 0, 0], ["Au", "8i", 0, 0, 0.167], ["Au", "16m", 0, 0.246, 0.4155], ["In", "8i", 0, 0, 0.3337]], "relaxed_in": "r²SCAN", "starting_structure": "a calculated one from the Alexandria database"}, "values": {"plasma_frequency_eV": 3.36, "rms_fermi_velocity_1e5_m_per_s": 4.32, "resistivity_times_mean_free_path_1e-16_ohm_m2": 21.4, "lowest_plasma_frequency_eV": 2.69, "highest_plasma_frequency_eV": 3.87, "resistivity_times_mean_free_path_along_best_axis_1e-16_ohm_m2": 17.5, "resistivity_times_mean_free_path_along_worst_axis_1e-16_ohm_m2": 27.5}, "ground_state": {"method": "r²SCAN", "program": "dft", "energy_above_hull_meV_per_atom": 58, "magnetic_order": "none"}, "notes_on_the_results": {"notes": ["The plasma frequency is 3.87 eV along c, 3.41 along b and 2.69 along a, with a root mean square of 3.36. On their own k-mesh, these sums have 0.69 states per eV and atom at the Fermi level.", "The resistivity times λ is 17.5 × 10⁻¹⁶ Ω m² along c, 21.3 along b and 27.5 along a, with a harmonic mean of 21.4."]}, "run_times": {"this_property": ["r²SCAN single point with band energies, 10 runs (12 atoms, 128 k-points): from 14 s (bands at 50 k-points) to 51 s (bands at 908 k-points) on 16 vCPUs, summing to 5.3 min.", "BoltzTraP2, band interpolation and Boltzmann transport, 5 runs (12 atoms, 6 bands): from 3 s (50 irreducible k-points) to 20 s (1,815 irreducible k-points) on 4 vCPUs (Intel Xeon), summing to 38 s.", "Together these used 87 vCPU-minutes."]}}